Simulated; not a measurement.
{"title": "A matched pair for the selective deposition of Mo: MoO₂Cl₂, with EtOH as the inhibitor, on oxidised Co and on HfO₂", "precursor": "MoO₂Cl₂ [dichlorodioxomolybdenum]", "inhibitor": "EtOH [ethanol]", "co-reactant": "H₂ [hydrogen]", "series": ["Selective deposition: MoO₂Cl₂ [dichlorodioxomolybdenum], after EtOH [ethanol], on two surfaces. The first is each member in turn, and the second is amorphous HfO₂ with 6.7 OH per nm²", "Selective deposition: MoO₂Cl₂ [dichlorodioxomolybdenum], after each inhibitor, on two surfaces. The first is wurtzite CoO(0001) with 5.7 bridging OH per nm² (a model of cobalt's native oxide), and the second is amorphous HfO₂ with 6.7 OH per nm²"], "method": "Plane-wave PAW DFT, on periodic slabs. Learned potentials quenched any glass and proposed the poses and paths, and r²SCAN+rVV10 refined the lowest, so it gives the structures, bond lengths and charges. The other functionals' energies are single points on those structures, with hybrids only where the slab has a gap. A lower pose or path may exist, and only a few sorts of first reaction were searched. On a layer those were up to three sorts at what is left of the surface, and one attack on the inhibitor.", "known_errors": "Such calculations failed our test of whether they predict a measured selectivity. A kinetic rule, which we fixed beforehand, turned their energies into a call of growth on one surface, on the other, or with no selectivity. It was right for 22 of 50 published cases (44%), where always saying “no selectivity” is right for 25. Of the 25 selective cases it got 6 and had 3 backwards, and it called 9 of the other 25 selective. Where all the functionals agreed it was right for 19 of 38. On 24 further cases it got 11, as does that same guess. This tests the slabs, the energies and that rule together, and says nothing of any one energy's accuracy. The simpler comparisons of rates that are given here weren't tested themselves, and neither they nor the methods' agreement should be read as a forecast of whether or where a film grows. Each surface is one small, ideal patch, which is taken to stay as it is. A rate is that of the most reactive site that was found, however scarce, so a face with few such sites can seem as reactive as one with many. Steps, grain boundaries, dirt, later reactions, the precursor's decomposition in the gas and the growth of nuclei are left out, so a ratio of first steps' rates isn't a film's selectivity. This method's transition states missed our check against measurements: r²SCAN+rVV10 put 18 of 19, mostly of small molecules on silicon and metals, lower against the gas than experiments do, and was off by 0.38 eV on average (76% of their mean size, or 3.7 decades in a rate at 250 °C), and rev-vdW-DF2 by 0.30 eV (59%). A second check judged r²SCAN+rVV10's mean errors by pass marks that we fixed beforehand. Its measurements are mostly of small molecules, and its desorptions mostly of weakly bound ones, near 200 K. The 55 free-energy barriers to desorption from metals were 22% off, mostly too high, which passes, but is no better than guessing one value for all (rev-vdW-DF2 was 30% off, mostly too low, and misses). Without Au and Ag r²SCAN+rVV10's error is 32%, which would miss. The 31 on bare oxides and graphite were 18% off, which passes (rev-vdW-DF2 was 29% off, and misses). The 20 prefactors of desorption were 1.5 decades off, mostly too high, which only just passes, but is no better than guessing one value for all. The 16 free-energy barriers to a first reaction on metals were 26% off, mostly too low, which misses (rev-vdW-DF2 was 26% off, mostly too low, and misses). The 14 free-energy barriers to a layer's decomposition on metals were 51% off, mostly too high, which misses, and is no better than guessing one value for all (rev-vdW-DF2 was 50% off, and misses). The worst was four times too high, in a perfect layer that left its fragments no free site, and 3 more layers gave no value. The 10 chances that a precursor reacts at a collision were 4.2 decades off, too high in 8, which misses, and is no better than guessing one value for all (rev-vdW-DF2 was 4.0 decades off, too high in 8, and misses). About half of those references are our estimates from the dose that saturates a face, whereas the calculation is for its best site. The 12 chances that H₂ or CH₄ reacts at a collision with a metal were 1.6 decades off, too high in 12, which passes (rev-vdW-DF2 was 1.0 decades off, too high in 10, and passes). The 43 full layers' densities were 27% off, which misses. On metals the outcome was right for 42 of 43 molecules that react on heating, and 18 of 27 that leave whole, which misses. Another 5 of its slowest cases hadn't ended. No rate was checked for a precursor of Mo, Ru or Hf, on a native oxide, or for any precursor on a layer. On the cobalt oxide, rev-vdW-DF2 and optB88-vdW nearly close the slab's gap (to 0.1 and 0.2 eV, against 0.9 in r²SCAN+rVV10 and 2.6 in HSE06-D3(BJ)), so their values there deserve less trust. For two layers' loss by heat they put the products 0.4 to 1.1 eV (18 to 36%) below r²SCAN+rVV10's, where HSE06-D3(BJ) put them 0.3 eV above.", "definitions": "Energies are electronic ones, in eV, with no zero-point term. A binding energy, a top and a reaction energy count from the surface and the molecule apart, and are negative where they lie lower. A reaction's top is its highest saddle, or what stands in for one, and its products may lie higher still. Its barrier is that top above the whole molecule's bound state, as it's given. No barrier was searched between that state and the gas or a path's start, so the desorption barrier is taken as the binding's size. A reaction's values are those of the site where its path was followed, and its product may lie lower at another. A table of the fastest reaction's rates takes each method's own fastest at each temperature. But on a layer each reaction's way in from the gas was followed too, and gives the top where it's the harder step. A layer's loss counts from the intact layer, with any co-reactant apart. It's that of one of the better-held molecules, so a weaker one may go sooner, and the last ones later. A method that has no value for it is given r²SCAN+rVV10's in the fates. Those and the uptakes are a freshly dosed layer's, before any co-reactant. A star marks what is bound to the surface, and ·H a molecule or ligand that has taken up a hydrogen.", "rates": {"about": "Rates are by transition-state theory, from each named method's energies on r²SCAN+rVV10's structures, with a value for each temperature. The spread is the range of the methods' logarithms. rev-vdW-DF2 and optB88-vdW are close kin, so their agreement shows little. Gases are ideal, with their translation, rigid rotation, symmetry number and spin. Calculated vibrations are r²SCAN+rVV10's harmonic ones, of the whole molecule and of the surface's light atoms that it engages. A small imaginary one counts as real, and any under 50 cm⁻¹ is raised to that. Vibrations from the clean face are r²SCAN+rVV10's harmonic ones for the same sort of state without the inhibitor, so they leave out any entropy that crowding takes. Estimated vibrations come from a rule of ours, which turns a gas's rigid motions into soft vibrations and is fitted to calculated ones, so their prefactors are only typical ones. On 919 calculated states, most of them outside that fit, it misses the free energy's thermal part by 12% on average (about 13-fold in a rate at 280 °C), and by far more with bulky ligands, so it's shifted to match a like calculated state where there is one. Every site is taken to cover 0.2 nm², to match the calculated one, to ignore its neighbours and to trap each molecule that strikes it while it's empty. Desorption follows from that by detailed balance. “At once” marks a constant over kT/h, about 10¹³ s⁻¹, where this theory fails and no spread is given. A reaction's rate is how fast an unreacted site is converted for good, if that were its only reaction. A product can fall back until its by-product leaves, or until a further step uses it up, which is assumed to take a second. Only the time that a site spends unreacted is counted, so a rate can exceed that step's. A reaction with no barrier, whose product lies below the bound molecule, is taken straight from the gas, with no wait as that molecule, so its rate is an upper limit. A layer's group that leaves as a molecule counts as lost only once it's in the gas. The rate includes the wait for a molecule, so it can't exceed the collisions, and methods that all reach that limit may still differ on the barrier. Tunnelling, other conformers and a weakly bound molecule's free gliding are left out, so the spread isn't the whole error. These are single steps on an ideal face, and not rates of growth.", "celsius": [250, 400, 550], "pressures_Pa": {"precursor": 10, "inhibitor": 100, "co-reactant": 100}}, "surfaces": {"oxidised Co": {"is": "wurtzite CoO(0001) with 5.7 bridging OH per nm² (a model of cobalt's native oxide)", "note": "A real native oxide is disordered, has the metal beneath it, and is closer to Co(OH)₂ and rock-salt CoO, whose Co has six bonds. Wurtzite stands in for those because a rock-salt slab had several orbital states within about 0.1 eV, between which repeated runs differed. No Hubbard U is applied to Co.", "slab's_band_edges_from_the_vacuum_eV": {"r²SCAN+rVV10": {"highest_filled": -4.19, "lowest_empty": -3.25}, "HSE06-D3(BJ)": {"highest_filled": -5.26, "lowest_empty": -2.65}}}, "HfO₂": {"is": "amorphous HfO₂ with 6.7 OH per nm²", "note": "This is one patch of 1.2 nm² of one glass, whose sites differ from each other and from other patches'.", "slab's_band_edges_from_the_vacuum_eV": {"r²SCAN+rVV10": {"highest_filled": -5.69, "lowest_empty": -1.4}, "HSE06-D3(BJ)": {"highest_filled": -6.39, "lowest_empty": -1.07}}}}, "precursor_on_the_clean_surfaces": {"oxidised Co": {"cell": "1.40 nm², 120 atoms before the gas, 1×1 k-points and 540 eV", "doubts": ["Some of these results are doubtful; see the notes after them."], "whole_molecule": {"held_by": "1 bond between its Mo and the face's O, 1 bond between its O and the face's Co, 1 bond between its Cl and the face's Co and 1 hydrogen bond between its O and the face's H", "shortest_distances_Å": {"its Mo to the face's O": 1.79, "its O to the face's Co": 1.95, "its Cl to the face's Co": 2.32}, "its_most_stretched_bond": "Mo–Cl, by 17%", "bader_charge_of_the_bound_molecule_e": -0.59, "binding_energy_eV": {"r²SCAN+rVV10": -3.09, "rev-vdW-DF2": -2.64, "optB88-vdW": -2.84, "HSE06-D3(BJ)": -3.09, "spread": "0.45 eV (15%)"}, "vibrations": "calculated", "desorption": {"log10_prefactor_per_second_at_400_C": 17.4, "log10_rate_constant_per_second": {"r²SCAN+rVV10": [-11.1, -0.7], "rev-vdW-DF2": [-6.7, -1.3, 2.1], "optB88-vdW": [-8.7, -2.9, 0.8], "HSE06-D3(BJ)": [-11.1, -0.7]}}}, "fastest_reaction_by_r²SCAN+rVV10_at_400_C": {"equation": "O–H* + MoO₂Cl₂ → O–MoO₂Cl* + HCl", "doubts": ["Some of these results are doubtful; see the notes after them."], "sort": "exchange of its Cl with the face's O–H", "lengths_at_its_top_Å": {"O–H, parting": 1.01, "H–Cl, forming": 1.84, "Mo–O, forming": 2.09}, "reaction_energy_with_the_by_product_in_the_gas_eV": {"r²SCAN+rVV10": -1.49, "rev-vdW-DF2": -1.23, "optB88-vdW": -1.36, "HSE06-D3(BJ)": -1.5, "spread": "0.27 eV (18%)"}, "the_same_with_the_product_settled_to_a_lower_form_which_the_rates_do_not_use_eV": {"r²SCAN+rVV10": -1.61, "rev-vdW-DF2": -1.3, "optB88-vdW": -1.44, "HSE06-D3(BJ)": -1.61, "spread": "0.31 eV (19%)"}, "vibrations": "calculated", "log10_prefactor_per_second_at_400_C": 12.1, "notes_on_the_results": {"doubts": ["Another proposed path, which might be lower, came to nothing in DFT."]}}, "other_reactions": [{"equation": "MoO₂Cl₂ → MoO₂Cl* + Cl* (one of its paths)", "no_result": "DFT followed it, but its top, its product or its rate was unsound, so its values are left out. As calculated it wasn't clearly faster than those that are given, though it might be."}, {"equation": "MoO₂Cl₂ → MoO₂Cl* + Cl* (one of its paths)", "r²SCAN+rVV10": {"reaction_energy_eV": -3.1}, "notes_on_the_results": {"doubts": ["At 400 °C its product mostly falls back."]}}], "notes_on_the_results": {"doubts": ["The face has rearranged under the bound molecule, in that 2 of its Co–O and 1 of its O–H bonds parted. The binding includes that, and no barrier to it was searched for."]}}, "HfO₂": {"cell": "1.19 nm², 105 atoms before the gas, 1×1 k-points and 540 eV", "doubts": ["Some of these results are doubtful; see the notes after them."], "whole_molecule": {"held_by": "2 bonds between its Mo and the face's O, 1 bond between its O and the face's Hf, 1 hydrogen bond between its Cl and the face's H and 1 hydrogen bond between its O and the face's H", "shortest_distances_Å": {"its Mo to the face's O": 2.07, "its O to the face's Hf": 2.21, "its Cl to the face's H": 2.14}, "its_most_stretched_bond": "Mo–Cl, by 9%", "bader_charge_of_the_bound_molecule_e": -0.22, "binding_energy_eV": {"r²SCAN+rVV10": -1.92, "rev-vdW-DF2": -1.5, "optB88-vdW": -1.7, "HSE06-D3(BJ)": -1.88, "ωB97M-V": -1.86, "spread": "0.42 eV (22%)"}, "vibrations": "calculated", "desorption": {"log10_prefactor_per_second_at_400_C": 18.1, "log10_rate_constant_per_second": {"r²SCAN+rVV10": [0.8, 7.1], "rev-vdW-DF2": [4.8, 7.8, 9.7], "optB88-vdW": [3.0, 6.4, 8.5], "HSE06-D3(BJ)": [1.3, 5.0, 7.4], "ωB97M-V": [1.4, 5.1, 7.5]}}}, "fastest_reaction_by_r²SCAN+rVV10_at_400_C": {"equation": "O–H* + MoO₂Cl₂ → O–MoO₂Cl* + HCl", "doubts": ["Some of these results are doubtful; see the notes after them."], "sort": "exchange of its Cl with the face's O–H", "lengths_at_its_top_Å": {"O–H, parting": 1.37, "H–Cl, forming": 1.44, "Mo–O, forming": 1.89}, "reaction_energy_with_the_by_product_in_the_gas_eV": {"r²SCAN+rVV10": -1.02, "rev-vdW-DF2": -0.77, "optB88-vdW": -0.89, "HSE06-D3(BJ)": -1.1, "ωB97M-V": -1.01, "spread": "0.33 eV (32%)"}, "the_same_with_the_product_settled_to_a_lower_form_which_the_rates_do_not_use_eV": {"r²SCAN+rVV10": -1.22, "rev-vdW-DF2": -0.93, "optB88-vdW": -1.05, "HSE06-D3(BJ)": -1.31, "ωB97M-V": -1.21, "spread": "0.38 eV (31%)"}, "desorption_barrier_of_the_by_product_eV": {"r²SCAN+rVV10": 0.36, "rev-vdW-DF2": 0.33, "optB88-vdW": 0.36, "HSE06-D3(BJ)": 0.38, "ωB97M-V": 0.28, "spread": "0.10 eV (28%)"}, "vibrations": "calculated", "log10_prefactor_per_second_at_400_C": 12.4, "notes_on_the_results": {"doubts": ["An approximate top stands in for its transition state, so its rate is rough.", "Its top is a saddle that a separate search of ours found, and wasn't converged again here."]}}, "other_reactions": [{"equation": "MoO₂Cl₂ → MoO₂Cl* + Cl*", "doubts": ["Some of these results are doubtful; see the notes after them."], "r²SCAN+rVV10": {"reaction_energy_eV": -1.87}, "notes_on_the_results": {"doubts": ["At 400 °C its product mostly falls back.", "One of its bonds parts where no saddle was located, so its saddle is that of another stage.", "Its saddle is very loose, or another motion's."]}}, {"equation": "O–H* + MoO₂Cl₂ → O–MoOCl₂(OH)*", "doubts": ["Some of these results are doubtful; see the notes after them."], "r²SCAN+rVV10": {"reaction_energy_eV": -1.96}, "notes_on_the_results": {"doubts": ["At 400 °C its product mostly falls back.", "Its reaction energy is that of a lower form of the product, to which no way was calculated."]}}], "notes_on_the_results": {"doubts": ["D3's coefficients for Mo switch near these structures, by a step of about 0.09 eV for each such atom, so HSE06-D3(BJ)'s values are less sure."]}}}, "inhibitor_on_the_clean_surfaces": {"oxidised Co": {"cell": "1.40 nm², 120 atoms before the gas, 1×1 k-points and 540 eV", "doubts": ["Some of these results are doubtful; see the notes after them."], "whole_molecule": {"held_by": "1 bond between its O and the face's Co and 1 hydrogen bond between its H and the face's O", "shortest_distances_Å": {"its O to the face's Co": 1.99, "its H to the face's O": 1.47}, "its_most_stretched_bond": "O–H, by 8%", "bader_charge_of_the_bound_molecule_e": 0.01, "binding_energy_eV": {"r²SCAN+rVV10": -1.16, "rev-vdW-DF2": -1.08, "optB88-vdW": -1.18, "HSE06-D3(BJ)": -1.13, "spread": "0.10 eV (9%)"}, "vibrations": "calculated", "desorption": {"log10_prefactor_per_second_at_400_C": 16.4, "log10_rate_constant_per_second": {"r²SCAN+rVV10": [6.1, 8.5, 9.9], "rev-vdW-DF2": [6.9, 9.0, 10.4], "optB88-vdW": [5.9, 8.3, 9.8], "HSE06-D3(BJ)": [6.4, 8.7, 10.1], "spread": [1.0, 0.7, 0.6]}}}, "fastest_reaction_by_r²SCAN+rVV10_at_400_C": {"equation": "OH* + EtOH → OEt* + H₂O (one of its paths)", "doubts": ["Its rate, and any one energy for its whole equation, let the by-product leave as the product takes its settled form, which has more bonds to the face. No barrier to that was searched for, so the rate is an upper limit.", "Some of these results are doubtful; see the notes after them."], "sort": "condensation of its O–H with the face's O–H group", "vibrations": "calculated", "notes_on_the_results": {"doubts": ["No barrier was found on the path to its product, so its rate is an upper limit."]}}, "other_reactions": [{"equation": "EtOH → OEt* + H*, by O–H scission", "r²SCAN+rVV10": {"reaction_energy_eV": -1.32}, "notes_on_the_results": {"doubts": ["No barrier was found.", "At 400 °C its product mostly falls back."]}}, {"equation": "OH* + EtOH → OEt* + H₂O (one of its paths)", "doubts": ["Some of these results are doubtful; see the notes after them."], "notes_on_the_results": {"doubts": ["It rises to its products, with no saddle.", "Another proposed path, which might be lower, came to nothing in DFT."]}}], "notes_on_the_results": {"doubts": ["The face has rearranged under the bound molecule, in that 1 of its Co–O bonds parted. The binding includes that, and no barrier to it was searched for."]}}, "HfO₂": {"cell": "1.19 nm², 105 atoms before the gas, 1×1 k-points and 540 eV", "whole_molecule": {"held_by": "1 bond between its O and the face's Hf and 1 hydrogen bond between its H and the face's O", "shortest_distances_Å": {"its O to the face's Hf": 2.28, "its H to the face's O": 1.73}, "its_most_stretched_bond": "O–H, by 4%", "bader_charge_of_the_bound_molecule_e": 0.01, "binding_energy_eV": {"r²SCAN+rVV10": -1.2, "rev-vdW-DF2": -1.04, "optB88-vdW": -1.2, "HSE06-D3(BJ)": -1.16, "ωB97M-V": -1.21, "spread": "0.17 eV (14%)"}, "vibrations": "calculated", "desorption": {"log10_prefactor_per_second_at_400_C": 17.3, "log10_rate_constant_per_second": {"r²SCAN+rVV10": [7.0, 9.3, 10.7], "rev-vdW-DF2": [8.5, 10.5, 11.7], "optB88-vdW": [7.0, 9.3, 10.8], "HSE06-D3(BJ)": [7.3, 9.6, 11.0], "ωB97M-V": [6.9, 9.3, 10.7], "spread": [1.6, 1.2, 1.0]}}}, "fastest_reaction_by_r²SCAN+rVV10_at_400_C": {"equation": "OH* + EtOH → OEt* + H₂O", "sort": "condensation of its O–H with the face's O–H group", "lengths_at_its_top_Å": {"O–H, parting": 1.18, "H–O, forming": 1.24, "Hf–O, forming": 2.22}, "desorption_barrier_of_the_by_product_eV": {"r²SCAN+rVV10": 0.97, "rev-vdW-DF2": 0.82, "optB88-vdW": 0.91, "HSE06-D3(BJ)": 0.85, "ωB97M-V": 0.98, "spread": "0.16 eV (16%)"}, "vibrations": "calculated", "log10_prefactor_per_second_at_400_C": 13.1}, "other_reactions": [{"equation": "EtOH → OEt* + H*, by O–H scission", "r²SCAN+rVV10": {"reaction_energy_eV": -1.04}, "notes_on_the_results": {"doubts": ["At 400 °C its product mostly falls back."]}}]}}, "inhibitor_layers": {"oxidised Co": {"form": "a layer of C₂H₅O from EtOH, held by O–Co bonds, in place of some of the face's OH (EtOH + OH* → C₂H₅O* + H₂O)", "molecules_in_the_cell": 8, "molecules_per_nm2": 5.7, "height_Å": 2.9, "bonds_to_the_face": {"O–Co": {"for_each_molecule": 2.2, "mean_Å": 2.09}}, "share_of_the_face_hidden_from_above": 0.92, "widest_opening_from_above_Å": 1.2, "widest_opening_with_one_missing_Å": 1.7, "energy_of_adding_the_first_eV": {"r²SCAN+rVV10": -0.13, "rev-vdW-DF2": -0.11, "optB88-vdW": -0.17, "HSE06-D3(BJ)": -0.12, "spread": "0.06 eV (46%)"}, "loss_by_heat": {"equation": "C₂H₅O* → C₂H₄O + H*", "doubts": ["Some of these results are doubtful; see the notes after them."], "reaction_energy_with_the_by_product_in_the_gas_eV": {"r²SCAN+rVV10": 2.26, "rev-vdW-DF2": 1.78, "optB88-vdW": 1.92, "HSE06-D3(BJ)": 2.3, "spread": "0.52 eV (23%)"}, "vibrations": "calculated and estimated", "log10_rate_per_molecule_per_second": {"r²SCAN+rVV10": [-0.9, 2.7, 4.6], "rev-vdW-DF2": [-0.1, 2.9], "optB88-vdW": [0.6, 3.4, 5.2], "HSE06-D3(BJ)": [-1.3, 2.6, 4.6]}, "notes_on_the_results": {"doubts": ["Its top has no imaginary vibration among the atoms that were moved, so it's very flat, or needs more of the face to move.", "The layer is crowded, in that its weakest molecule gains up to 0.3 eV less than a lone one in r²SCAN+rVV10. Any one molecule's loss can relieve that, so a fast loss may only thin the layer."]}}}, "HfO₂": {"form": "a layer of C₂H₅O from EtOH, held by O–Hf bonds, in place of some of the face's OH (EtOH + OH* → C₂H₅O* + H₂O)", "molecules_in_the_cell": 7, "molecules_per_nm2": 5.9, "height_Å": 2.4, "bonds_to_the_face": {"O–Hf": {"for_each_molecule": 1.7, "mean_Å": 2.14}}, "share_of_the_face_hidden_from_above": 0.85, "widest_opening_from_above_Å": 3.0, "widest_opening_with_one_missing_Å": 3.3, "face's_protons_left_in_the_cell": {"O–H": 1}, "energy_of_adding_the_first_eV": {"r²SCAN+rVV10": -0.16, "rev-vdW-DF2": -0.15, "optB88-vdW": -0.19, "HSE06-D3(BJ)": -0.18, "ωB97M-V": -0.16, "spread": "0.04 eV (25%)"}, "loss_by_heat": {"equation": "C₂H₅O* + H* → EtOH", "reaction_energy_with_the_by_product_in_the_gas_eV": {"r²SCAN+rVV10": 1.13, "rev-vdW-DF2": 0.88, "optB88-vdW": 1.02, "HSE06-D3(BJ)": 1.08, "ωB97M-V": 1.12, "spread": "0.25 eV (22%)"}, "vibrations": "calculated", "log10_rate_per_molecule_per_second": {"r²SCAN+rVV10": [8.0, 9.9, 10.7], "rev-vdW-DF2": [9.7, 10.6, 11.2], "optB88-vdW": [8.9, 10.4, 11.1], "HSE06-D3(BJ)": [8.4, 9.9, 10.7], "ωB97M-V": [7.9, 9.5, 10.3], "spread": [1.8, 1.1, 0.9]}, "notes_on_the_results": {"doubts": ["The step C₂H₅O* + H* → EtOH uses up a cell's 1 remaining acidic H, so by itself it can take at most 1 of its 7 molecules, and only thins the layer."]}}, "loss_by_H₂": {"equation": "C₂H₅O* + H₂ → EtOH + H*", "reaction_energy_with_the_by_product_in_the_gas_eV": {"r²SCAN+rVV10": 1.65, "rev-vdW-DF2": 1.55, "optB88-vdW": 1.73, "HSE06-D3(BJ)": 1.49, "ωB97M-V": 1.58, "spread": "0.24 eV (15%)"}, "vibrations": "calculated", "log10_rate_per_molecule_per_second": {"r²SCAN+rVV10": [-8.0, -3.0], "rev-vdW-DF2": [-7.5, -4.9, -3.3], "optB88-vdW": [-8.8, -3.5], "HSE06-D3(BJ)": [-7.0, -4.5, -3.0], "ωB97M-V": [-7.7, -5.1, -3.5]}}}}, "precursor_on_a_full_layer": {"oxidised Co": {"note": "These take the layer as given, though r²SCAN+rVV10 doesn't show it to stay at 400 or 550 °C.", "cell": "1.40 nm², with 168 atoms in the slab and its layer, 1×1 k-points and a cutoff of 540 eV", "doubts": ["Some of these results are doubtful; see the notes after them."], "not_searched": ["The layer leaves no site for exchange of its Cl with the face's O–H."], "whole_molecule": {"held_by": "no bond or hydrogen bond, going by distances", "shortest_distances_Å": {"its Cl to an inhibitor's H": 2.83}, "height_of_its_Mo_above_the_undisturbed_layer's_highest_heavy_atom_Å": 2.2, "bader_charge_of_the_bound_molecule_e": -0.33, "binding_energy_eV": {"r²SCAN+rVV10": -0.54, "rev-vdW-DF2": -0.51, "optB88-vdW": -0.65, "HSE06-D3(BJ)": -0.26, "spread": "0.39 eV (72%)"}, "vibrations": "estimated", "desorption": {"log10_rate_constant_per_second": {"r²SCAN+rVV10": [12.6, "at once", "at once"], "rev-vdW-DF2": [12.9, "at once", "at once"], "optB88-vdW": [11.6, 12.7, "at once"], "HSE06-D3(BJ)": ["at once", "at once", "at once"]}}}, "notes_on_the_results": {"doubts": ["D3's coefficients for Mo switch near these structures, by a step of about 0.13 eV for each such atom, so HSE06-D3(BJ)'s values are less sure."]}}, "HfO₂": {"note": "These take the layer as given, though r²SCAN+rVV10 doesn't show it to stay at 250 or 400 or 550 °C.", "cell": "1.19 nm², with 147 atoms in the slab and its layer, 1×1 k-points and a cutoff of 540 eV", "not_searched": ["The clean face's reaction O–H* + MoO₂Cl₂ → O–MoOCl₂(OH)* wasn't searched here."], "whole_molecule": {"held_by": "no bond or hydrogen bond, going by distances", "shortest_distances_Å": {"its Mo to an inhibitor's H": 2.87}, "height_of_its_Mo_above_the_undisturbed_layer's_highest_heavy_atom_Å": -0.6, "bader_charge_of_the_bound_molecule_e": -0.02, "binding_energy_eV": {"r²SCAN+rVV10": -0.54, "rev-vdW-DF2": -0.46, "optB88-vdW": -0.69, "HSE06-D3(BJ)": -0.74, "spread": "0.28 eV (52%)"}, "vibrations": "estimated", "desorption": {"log10_rate_constant_per_second": {"r²SCAN+rVV10": [12.6, "at once", "at once"], "rev-vdW-DF2": ["at once", "at once", "at once"], "optB88-vdW": [11.1, 12.3, 13.1], "HSE06-D3(BJ)": [10.7, 12.0, 12.8]}}}, "other_reactions": [{"equation": "MoO₂Cl₂ → MoO₂Cl* + Cl*", "doubts": ["Some of these results are doubtful; see the notes after them."], "r²SCAN+rVV10": {"reaction_energy_eV": 0.34}, "notes_on_the_results": {"doubts": ["At 400 °C its product mostly falls back.", "Other bonds changed too, or an inhibitor was pushed up, and the energies include that."]}}]}}, "precursor_on_a_layer_with_one_molecule_missing": {"oxidised Co": {"note": "These take the layer as given, though r²SCAN+rVV10 doesn't show it to stay at 400 or 550 °C.", "cell": "1.40 nm², with 162 atoms in the slab and its layer, 1×1 k-points and a cutoff of 540 eV", "doubts": ["Some of these results are doubtful; see the notes after them."], "whole_molecule": {"held_by": "the charge that it has traded with the surface, with hydrogen bonding of its O to the face's H", "shortest_distances_Å": {"its O to the face's H": 2.03}, "height_of_its_Mo_above_the_undisturbed_layer's_highest_heavy_atom_Å": 1.9, "bader_charge_of_the_bound_molecule_e": -0.41, "binding_energy_eV": {"r²SCAN+rVV10": -0.66, "rev-vdW-DF2": -0.58, "optB88-vdW": -0.73, "HSE06-D3(BJ)": -0.29, "spread": "0.44 eV (67%)"}, "vibrations": "estimated", "desorption": {"log10_prefactor_per_second_at_400_C": 16.4, "log10_rate_constant_per_second": {"r²SCAN+rVV10": [11.5, 12.6, "at once"], "rev-vdW-DF2": [12.2, 13.1, "at once"], "optB88-vdW": [10.8, 12.1, 12.8], "HSE06-D3(BJ)": ["at once", "at once", "at once"]}}}, "notes_on_the_results": {"doubts": ["The whole precursor also has a lower state between the inhibitors. In r²SCAN+rVV10 it lies at -1.39 eV from the gas, and a held structure on that way in at -0.48. The rates don't wait in it, and so may be too high where it's cool.", "The bound precursor is partly or wholly an ion, with no bond to the face or the layer. Such ions repel, so this binding holds only for about one to a cell, and doesn't show that they would fill the sites."]}}}, "comparison": {"about": "These are calculated steps on ideal slabs, and no forecast of whether or where a film grows, even where the methods agree. A rule that we built on such steps called 22 of 50 published cases of selective deposition rightly (44%), where always saying “no selectivity” gets 25. What follows comes from the same states as the rates above. The precursor's uptake is how often an empty site gains it for at least a second. Where the bound molecule stays that long, every collision is assumed to count, less any that a calculated saddle before that state turns back. Otherwise it's the collisions times the chance of its likeliest reaction that leaves its central atom there. It has a range where a product can fall back or carry that atom off, or where the whole molecule, if it ignored its neighbours, would fill most sites but leaves within a second, as the further step that uses that state up takes a second or no time. Where r²SCAN+rVV10 has a by-product leave within that second, its calculated exit is the further step, and gives no range. By our own criterion the inhibitor stays where a lone molecule takes the layer's form within 100 s at 100 Pa, and then can't return to the gas within a second. A form that loses an H to a metal, or an acidic one to a bare metallic nitride's N or a metal's adsorbed O (whose hop to the metal is assumed), stays instead unless it's over 0.2 eV uphill in free energy, with that H adsorbed or gone as H₂ at 0.1 Pa, and always where we lack the H's energy. The layer is then taken to be complete, unless heat removes one of its molecules, or takes one over the top of a scission on a metal (other than a β hydrogen's), within a second, which may only thin it, and the precursor then has no rate. Nor has it where a form that wouldn't last crosses such a top, or loses one of two fragments other than H, sooner than it returns to the gas. Otherwise, where no form stays the surface is taken to be clean, though a few molecules may still break there, and where only another form does, whose layer wasn't calculated, the precursor has no rate. A layer is full by our own cut-off on what a further molecule gains, and a missing molecule's site is as it was before the inhibitor came. Further bonds, cross-links and reactions of a molecule's leftover ligands are left out, and only a few sorts of loss were searched. A form that has given off a by-product is assumed not to return, though on a hydroxylated oxide it might, by taking a neighbouring OH's proton.", "the_inhibitor's_fate": {"oxidised Co": {"r²SCAN+rVV10": ["stays", "thins or decomposes", "thins or decomposes"], "rev-vdW-DF2": ["stays", "thins or decomposes", "thins or decomposes"], "optB88-vdW": ["thins or decomposes", "thins or decomposes", "thins or decomposes"], "HSE06-D3(BJ)": ["stays but may not fill its layer", "thins or decomposes", "thins or decomposes"]}, "HfO₂": {"r²SCAN+rVV10": ["is thinned by heat", "is thinned by heat", "is thinned by heat"], "rev-vdW-DF2": ["is thinned by heat", "is thinned by heat", "is thinned by heat"], "optB88-vdW": ["is thinned by heat", "is thinned by heat", "is thinned by heat"], "HSE06-D3(BJ)": ["is thinned by heat", "is thinned by heat", "is thinned by heat"], "ωB97M-V": ["is thinned by heat", "is thinned by heat", "is thinned by heat"]}}, "log10_of_the_precursor's_uptake_on_oxidised Co_over_that_on_HfO₂": {"without the inhibitor": {"r²SCAN+rVV10": [0.0, 0.0, 0.0], "rev-vdW-DF2": [0.0, 0.0, 0.1], "optB88-vdW": [0.0, 0.0, 0.0], "HSE06-D3(BJ)": [0.0, 0.0, 0.0], "spread": [0.0, 0.0, 0.1]}}, "at_400_C": {"the inhibitor": "By r²SCAN+rVV10, on oxidised Co the inhibitor thins or decomposes, and on HfO₂ it is thinned by heat. On oxidised Co heat removes a better-held molecule of the layer in very roughly 10^-3 s (C₂H₅O* → C₂H₄O + H*, +2.3 eV). What that leaves can differ from the calculated gap. On HfO₂ heat removes a better-held molecule of the layer in about 10^-10 s (C₂H₅O* + H* → EtOH, +1.1 eV), but that uses up the acidic H, and so only thins it. What that leaves can differ from the calculated gap.", "without the inhibitor": "By r²SCAN+rVV10, on oxidised Co the precursor binds by 3.1 eV and stays, and is assumed to be taken up at every collision, which is an upper limit, as any barrier on its way in is left out. On oxidised Co the face has to rearrange to reach its bound state. On HfO₂ the precursor is taken up by reacting (O–H* + MoO₂Cl₂ → O–MoO₂Cl* + HCl), at very roughly 10^4 s⁻¹. On HfO₂ the top is approximate, so the rate is rough. Its calculated uptake is within tenfold on the two by all 4 methods. It's over 1 s⁻¹ on both by all 4 methods."}}}